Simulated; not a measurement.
{"formula": "CuBO2", "space_group": "I-42d", "property": "point defect", "of": {"defect": "Si on B's site"}, "method": {"name": "r²SCAN supercell at one k-point, searched from several starting structures in PBEsol, corrected for its size, and set against HSE06's band edges", "program": "VASP 6.6.1, with our DFT code for the band edges and the permittivity, and pydefect 0.10.1 for the correction"}, "notes": ["Charges from +1 to −1 were calculated, in a supercell of 104 atoms whose images lie 9.7 Å apart. There, at one mean-value k-point, away from Γ, VASP relaxed ten defect structures with PBEsol, and then, with r²SCAN, the best at each charge that the defect held. A relaxation stops, often at its first step in the second functional, once it is predicted to gain under 4 meV more in the first or 8 meV in the second, and that gain is counted. One that runs out of steps may have up to 50 meV left. The size correction (after Kumagai and Oba) uses a static permittivity of 9.9 to 11.2 by axis.", "The remaining notes are on the crystal's structure and ground state.", "r²SCAN binds monovalent Cu in oxides too weakly against divalent Cu and the metal, by about 0.1 eV for each Cu atom in our test against measurement. So it makes Cu₂O unstable against CuO and Cu, though the real one is stable.", "r²SCAN puts Cu's and Ag's filled d levels too high, so such a compound's gap is typically 0.8 to 1.5 eV too narrow, and can close."], "caution": "Some of these results are doubtful; see the notes after them.", "values": {"host_band_gap_eV": 2.9, "stable_charges": [1, -1], "further_charges_may_be_stable": true, "transition_levels": [{"charges": "+1/-1", "above_valence_band_eV": 2.75, "below_conduction_band_eV": 0.16}], "formation_energy_with_fermi_level_at_valence_band_top_eV": {"+1": 0.28, "-1": 5.77}, "formation_energy_with_fermi_level_in_mid_gap_eV": 1.73, "growth_for_these_energies": {"favours_the_defect": "most", "chemical_potentials_from_elements_at_0_K_eV": {"Si": -5.98, "B": -4.24}, "in_equilibrium_with": ["the phases into which the crystal would decompose, in its place", "elemental Cu", "solid CuB₂O₄ from the Materials Project", "solid SiO₂ from the Materials Project"]}}, "structure": {"cell": {"a": 4.326, "c": 6.856}, "sites": [["Cu", "4a", 0, 0, 0], ["B", "4b", 0, 0, 0.5], ["O", "8d", 0.3694, 0.25, 0.125]], "relaxed_in": "r²SCAN", "starting_structure": "a guess, made by putting other elements into a known structure and scaling its cell"}, "ground_state": {"method": "r²SCAN", "program": "our DFT code", "energy_above_hull_meV_per_atom": 232, "magnetic_order": "none"}, "notes_on_the_results": {"notes": ["Aligned by the mean electrostatic potential, HSE06's valence-band top lies 1.43 eV below r²SCAN's, and its conduction-band bottom 0.35 eV above r²SCAN's, whose gap is 1.12 eV with the supercell's settings. Unless it is said below, a deep level stays put while those edges move, so its depth changes by that edge's shift.", "The level (+1/−1) takes more than one electron at once, but there the charge 0 lies 0.09 eV higher by a hydrogen-like estimate, so near that a negative U isn't shown.", "At a charge of +1, it has 4 O at 1.63 Å, where B had 4 O at 1.49 Å. At a charge of −1, it has 4 O at 1.68 to 1.91 Å, where B had 4 O at 1.49 Å, and lies 0.4 Å off the site.", "These energies put the crystal 232 meV per atom above its competing phases of other formulas, so it is taken as level with them, which narrows the chemical potentials' range or fixes them.", "O₂ is taken as no richer than at 1000 K and 1 bar, and all else is at 0 K. No growth is in equilibrium with so unstable a crystal. Its own atoms' chemical potentials are on average 0.23 eV higher than those that are used, and one element's may be many times that, which would shift the formation energies, but not the levels.", "Only the nearest neighbours are listed, so longer bonds may be left out. HSE06 often makes so wide a gap too narrow, by a few tenths of an eV or, in the widest, by over 2 eV, so levels may lie further from one edge or both than is given, and one just inside the true gap may be missed. The edges' error also passes into the formation energies of charged states, and of those with a shallow or localised carrier."], "on_the_method": {"known_error": "Twenty donors' levels were 0.15 eV from measured ones on average, but the seven deeper than 0.1 eV were 0.4 off and the worst 1.4; formation energies were 0.5 eV off for Schottky and Frenkel pairs, nearly all in halides, and a like calculation of neutral oxygen vacancies was 0.8 eV off."}}, "run_times": {"this_property": ["Our DFT code, r²SCAN single point (8 atoms, 128 k-points): 5 s on 4 vCPUs (AMD EPYC).", "Our DFT code, HSE06 single point with band energies (8 atoms, 245 k-points, bands at 1 k-point): 13 min on 16 vCPUs (AMD EPYC).", "Our DFT code, r²SCAN single point with band energies (8 atoms, 7×7×7 k-mesh, bands at 4 k-points): 8 s on 4 vCPUs (AMD EPYC).", "Our DFT code, r²SCAN DFPT Γ-point phonons, permittivity and Born charges with their ground state (8 atoms, 7×7×7 k-mesh, further k-points of its own for the field's response): 22 s on 16 vCPUs (AMD EPYC).", "pydefect, finite-size charge corrections, 9 runs: 2 to 3 s each on 4 vCPUs (AMD EPYC), summing to 20 s.", "Its runs, timed or not, include those on the perfect crystal, and any on an element, but not those behind its hull of competing phases."]}}